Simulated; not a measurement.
{"formula": "La2Ir3PdSb4", "space_group": "P-4m2", "property": "optical response and colour of a metal", "method": {"name": "r²SCAN", "program": "dft", "known_error": "In our tests on 21 metals, its reflectance near 633 nm missed the measured one by 4 percentage points in the median, but by 19 to 28 in copper, TiN and AuAl₂, and in an earlier test by 38 in VN."}, "notes": ["The spectrum is that of independent particles, without local fields or spin–orbit coupling. The free electrons' damping isn't calculated, but taken as 0.1 eV. The transitions between bands are smeared by 0.1 eV, and their lifetimes, which would smooth peaks and dips, are left out.", "A reflectance is a flat surface's at normal incidence, and the colour is that of its mirror reflection in daylight. They and ε are means over polarisations. The film is free-standing and has that mean ε, and the sunlight is AM1.5G. The sphere is far smaller than the wavelength, and a value for a range is a mean over photon energy.", "r²SCAN misplaces the f levels of La, so the transitions from or to them are unreliable.", "The lowest plasmon is taken as the first energy at which ε₁ rises through zero with an ε₂ under 2, or under 5 if that zero is sharp. The strongest peak of energy loss can lie far higher. Over 8 eV ε₁ often grazes zero, so the plasmon can be many eV wide, and another zero could have counted. Its energy hasn't been tested against measurement."], "structure": {"cell": {"a": 4.63, "c": 10.339}, "sites": [["La", "2g", 0, 0.5, 0.247], ["Ir", "1a", 0, 0, 0], ["Ir", "2g", 0, 0.5, 0.6182], ["Pd", "1b", 0.5, 0.5, 0], ["Sb", "1c", 0.5, 0.5, 0.5], ["Sb", "1d", 0, 0, 0.5], ["Sb", "2g", 0, 0.5, 0.8696]], "relaxed_in": "r²SCAN", "starting_structure": "a calculated one from the Alexandria database"}, "values": {"unscreened_plasma_energy_of_free_electrons_eV": 3.65, "least_unscreened_plasma_energy_over_polarisations_eV": 2.51, "polarisation_of_plasmon_and_onset": "across c", "lowest_plasmon_eV": 15.63, "interband_onset_eV": null, "reflectance_percent": {"450 nm": 39, "550 nm": 40, "633 nm": 40, "650 nm": 42}, "permittivity_at_633_nm": {"ε1": 2.4, "ε2": 11}, "interband_ε2": {"0.5 eV": 63, "0.75 eV": 34, "1 eV": 22, "1.25 eV": 18, "1.5 eV": 14, "2 eV": 11, "3 eV": 10, "5 eV": 8.0}, "colour_CIELAB": {"L*": 69, "a*": -1, "b*": 1, "C*": 1}, "sunlight_absorbed_by_an_opaque_piece_percent": 49, "daylight_through_a_10_nm_film_percent": 37, "width_of_hyperbolic_range_eV": 0.0, "absorption_of_a_small_sphere_in_water_um2_per_um3": {"400 to 700 nm": 16, "700 to 1350 nm": 8.8}, "mean_interband_ε2_from_800_to_2500_nm": 27}, "ground_state": {"method": "r²SCAN", "program": "dft", "energy_above_hull_meV_per_atom": 8, "magnetic_order": "none"}, "notes_on_the_results": {"notes": ["The free electrons' plasma energy is 3.65 eV (4.1 across c and 2.5 along c). The plasmon is given for light polarised across c, where the crystal conducts best. That polarisation's ε₁ first rises through zero at 1.65 eV, but with an ε₂ of 12 that is too damped to count as a plasmon. The lowest zero that is sharp, or has little loss, is the plasmon at 15.63 eV.", "Up to 8 eV, the mean ε₂ of the transitions between bands has a local peak of 9.6 at 6.3 eV. For light polarised across c, the ε₂ of the transitions between bands is already over 1 at 0.3 eV, the lowest energy that is looked at, so no onset is given. A clear window, in which it stays under 1 just above the plasmon, is looked for only where the plasmon lies under 5 eV.", "At 633 nm, depending on the polarisation, it reflects 39% across c and 43% along c, a contrast of 4 points.", "The absorption of a small sphere of it in water has no strong, clear peak between 0.5 and 5 eV, but rises to 49 μm² per μm³ by 5 eV. The sphere's plasmon needs ε₁ near −3.5 and a small ε₂.", "From 4.84 eV to 5.08 eV, ε₁ is negative for one polarisation and positive for another, and that is the widest of several such stretches. But to count as hyperbolic it has to be larger in size than ε₂ in both, and no such range is 0.05 eV wide. Within that stretch it comes nearest at 4.96 eV, where ε is 2.1 + 8.0i across c and −0.50 + 8.5i along c."]}, "run_times": {"this_property": ["r²SCAN single point with independent-particle optics (10 atoms, 294 k-points, 147-point k-mesh for the optics, 185 bands, k·p interpolation between the k-points): 99 s on 4 vCPUs (AMD EPYC)."]}}